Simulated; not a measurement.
{"formula": "CaFe2Ti2(PO4)6", "space_group": "R3", "property": "relaxed structure and formation energy", "method": {"name": "r²SCAN+U (U = 2.5 eV on Fe and 1.4 eV on Ti)", "program": "dft", "known_error": "On oxides and halides with a U in our tests, it missed measured formation enthalpies by 0.03 eV per atom and volumes by 1% on average. Its competing phases and elements may have used any of our builds. Put on one zero, their energies agreed within 0.13 meV per atom in nine of ten, but about one magnetic run in fifty ended in another state."}, "notes": ["The hull is built from a list of measured and predicted phases of these elements, in the same method. Most of those were relaxed by a learned potential and then loosely by DFT, which in a few left the potential's cell as it was.", "The energies of the metals with a U, and of O₂, F₂ and Cl₂, each have a shift that is fitted to measured formation enthalpies.", "A label such as Fe1 counts that element's sites, in the structure's order.", "The formation energy is relative to fcc Ca, Fe's fitted energy, Ti's fitted energy, black P (measured enthalpies usually start from red P or else from white P, which lies higher) and O₂'s fitted energy.", "In our tests on oxides, the gap in r²SCAN with a U missed measured ones by 0.5 eV on average, and was about as often too wide as too narrow.", "r²SCAN+U can choose the wrong magnetic order, or give one to a crystal that really has none."], "caution": "Some of these results are doubtful; see the notes after them.", "values": {"formation_energy_eV_per_atom": -2.522, "energy_above_hull_meV_per_atom": 53, "band_gap_eV": 0.49, "gap_is_direct": true, "least_direct_gap_eV": 0.49, "density_g_per_cm3": 3.1, "volume_Å3_per_atom": 12.52, "magnetic_order": "ferromagnetic", "kind_of_order_is_decided_in_this_method": false, "net_moment_μB_per_formula_unit": 8.0, "dimensions_of_bonding": 3, "is_polar": true, "nearest_neighbours_Å": {"P–O": 1.52, "Ti–O": 1.88, "Fe–O": 1.91, "Ca–O": 2.39}, "neighbours": {"Ca": "6 O (3 at 2.39 and 3 at 2.44 Å) [6 more O at 3.28 to 3.30 Å]", "Fe1": "6 O (3 at 1.93 and 3 at 2.06 Å) [FeO₆ octahedron, angles 78 to 97°]", "Fe2": "6 O at 1.91 Å [FeO₆ octahedron]", "Ti1 and Ti2": "6 O at 1.88 to 2.02 Å [TiO₆ octahedron, angles 81 to 97°]", "P1 and P2": "4 O at 1.52 to 1.55 Å", "O1, O3 and O7": "1 P at 1.52 to 1.55 Å and 1 Fe at 1.91 to 1.93 Å (P–O–Fe 137 to 149°)", "O2": "1 P at 1.54 Å, 1 Ti at 2.02 Å (P–O–Ti 136°) and 1 Ca at 2.44 Å", "O4, O5 and O6": "1 P at 1.52 to 1.53 Å and 1 Ti at 1.88 to 1.96 Å (P–O–Ti 141 to 153°)", "O8": "1 P at 1.53 Å, 1 Fe at 2.06 Å (P–O–Fe 135°) and 1 Ca at 2.39 Å"}, "shortest_distances_of_other_pairs_Å": {"Ca–Ti": 3.25, "Ca–Fe": 3.28}, "lowest_mixture_of_other_formulas": [{"formula": "CaTi4(PO4)6", "space_group": "R-3", "share_of_atoms": 0.5, "formation_energy_eV_per_atom": -2.91, "structure_is_from": "the Materials Project"}, {"formula": "CaFe2(P2O7)2", "space_group": "P-1", "share_of_atoms": 0.3, "formation_energy_eV_per_atom": -2.476, "structure_is_by_analogy": true}, {"formula": "FePO4", "space_group": "P-1", "share_of_atoms": 0.171, "formation_energy_eV_per_atom": -2.197, "structure_is_from": "the Materials Project"}, {"formula": "O2", "share_of_atoms": 0.029}], "energy_above_that_mixture_meV_per_atom": 53}, "structure": {"cell": {"a": 8.273, "c": 22.185}, "sites": [["Ca", "3a", 0, 0, -0.0003], ["Fe", "3a", 0, 0, 0.1473], ["Fe", "3a", 0, 0, 0.6473], ["Ti", "3a", 0, 0, 0.3537], ["Ti", "3a", 0, 0, 0.853], ["P", "9b", 0.0037, 0.2852, 0.747], ["P", "9b", 0.0427, 0.6637, 0.918], ["O", "9b", 0.0192, 0.8102, 0.1919], ["O", "9b", -0.0271, 0.805, 0.9133], ["O", "9b", 0.0846, 0.219, 0.6955], ["O", "9b", 0.0825, 0.2246, 0.4004], ["O", "9b", 0.144, 0.4756, 0.4733], ["O", "9b", 0.1872, 0.7385, 0.969], ["O", "9b", 0.2022, 0.7494, 0.2633], ["O", "9b", 0.1447, 0.4937, 0.7503]], "relaxed_in": "r²SCAN+U (U = 2.5 eV on Fe and 1.4 eV on Ti)", "before_relaxation": {"source": "a calculated one from the Materials Project", "space_group": "R3", "cell": {"a": 8.674, "c": 21.852}, "sites": [["Ca", "3a", 0, 0, 0], ["Fe", "3a", 0, 0, 0.1465], ["Fe", "3a", 0, 0, 0.6409], ["Ti", "3a", 0, 0, 0.3615], ["Ti", "3a", 0, 0, 0.8504], ["P", "9b", 0.004, 0.2895, 0.7472], ["P", "9b", 0.0465, 0.6674, 0.9167], ["O", "9b", 0.0178, 0.8174, 0.1916], ["O", "9b", 0.0246, 0.836, 0.9148], ["O", "9b", 0.0261, 0.2036, 0.6897], ["O", "9b", 0.0308, 0.1972, 0.4107], ["O", "9b", 0.1535, 0.4768, 0.4723], ["O", "9b", 0.1584, 0.6859, 0.9739], ["O", "9b", 0.1651, 0.6924, 0.2522], ["O", "9b", 0.1685, 0.478, 0.7508]]}}, "notes_on_the_results": {"notes": ["DFT reaches this structure both by itself and after a learned potential has taken the relaxation's first steps. No distortion of lower symmetry was looked for, except any that an order of spins or orbitals brings, so the crystal may be unstable against one.", "Another state ties with parallel spins, which are shown by convention.", "The crystal's relaxation moved far from the starting structure.", "Through its 6 O, Ca shares faces with 1 Fe and 1 Ti, and corners with 6 P. Through its 6 O, Fe1 shares a face with 1 Ca, and corners with 6 P. Through its 6 O, Fe2 shares corners with 6 P. Through its 6 O, Ti1 shares corners with 6 P. Through its 6 O, Ti2 shares a face with 1 Ca, and corners with 6 P. Through its 4 O, each P shares corners with 1 Ca, 2 Fe and 2 Ti.", "The FePO₄ in the mixture lies 17 meV per atom below a measured form, which is in space group P3_121 (COD 1518115).", "No other structure of this formula was found to lie lower.", "The magnetic order is undecided, since the lowest states are too close to rank with confidence.", "Occupations of the d shells' natural orbitals, out of 1 for each spin, with U = 2.5 eV on Fe and 1.4 eV on Ti: Fe1, majority 1.00, 0.99 × 2, 0.98 × 2 and minority 0.22 × 2, 0.10 × 2, 0.08; Fe2, majority 0.99 × 3, 0.84 × 2 and minority 0.31 × 2, 0.15, 0.13 × 2; Ti1, 0.28 × 2, 0.16, 0.15 × 2 in both spins; Ti2, 0.27 × 2, 0.17 × 2, 0.15 in both spins.", "The electrons with a U may settle in several states, and this is the lowest that a search found in this cell.", "The band gap is direct, at a point near k = (0.46, −0.1, 0.64). Both edges of the gap belong to the majority spin. The conduction bands are as low at the zone-boundary point k = (0, 0, 1.5), to within 0.01 eV. Here k is in the reciprocal axes of the conventional cell."]}, "run_times": {"relaxation_and_ground_state": ["The learned potential PET-OMat, first guess at the structure, which DFT may not use (35 atoms): 17 s on 4 vCPUs (AMD EPYC).", "r²SCAN+U single point, 20 runs (spin-polarised): from 13 s (35 atoms, 3×3×3 k-mesh) to 3.4 min (70 atoms, 64 k-points) on 16 vCPUs (AMD EPYC), summing to 18 min.", "r²SCAN+U single point, 2 runs (35 atoms, 16 k-points, spin-polarised, light settings): 19 to 25 s each on 4 vCPUs (AMD EPYC).", "r²SCAN+U search for the lowest filling of the orbitals, 3 runs (35 atoms, 9 k-points, spin-polarised, light settings): 33 to 96 s each on 4 vCPUs (AMD EPYC), summing to 3.4 min.", "r²SCAN+U relaxation, 5 runs (spin-polarised): from 41 s (35 atoms, 3×3×3 k-mesh, 10 steps) to 2.1 min (70 atoms, 24 k-points, 6 steps) on 16 vCPUs (AMD EPYC), summing to 5.5 min.", "r²SCAN+U single point (35 atoms, 50 k-points, light settings): 25 s on 16 vCPUs (AMD EPYC).", "r²SCAN+U single point with band energies, 3 runs (35 atoms, 128 k-points, spin-polarised): from 48 s (bands at 15 k-points) to 79 s (bands at 68 k-points) on 16 vCPUs (AMD EPYC), summing to 3.3 min.", "Together these used 7.6 vCPU-hours."]}}